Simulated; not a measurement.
{"formula": "SrPd2P3", "space_group": "P2_1/c", "property": "refractive index and optical absorption", "method": {"name": "r²SCAN by independent particles, moved to HSE06's gap, without excitons, local fields, phonons or spin–orbit coupling", "program": "dft", "known_error": "In our tests on 54 crystals with direct gaps over 1.2 eV, it missed the refractive index measured below the gap by 3% on average, while Abbe numbers were about a quarter too high, and absorption near the edge was often only half the measured."}, "notes": ["The onsets share the error of HSE06's gap. In our tests on nine compounds of Pd, Pt or Ir without moments, none an oxide, fluoride or chloride, HSE06 missed the measured gap by 0.3 eV on average, either way.", "Coordinates of k are in the reciprocal axes of the conventional cell."], "caution": "The crystal's structure or ground state is in some doubt; see the notes after the results.", "structure": {"cell": {"a": 8.376, "b": 5.819, "c": 11.059, "beta": 104.95}, "sites": [["Sr", "4e", 0.2392, 0.0782, 0.3582], ["Pd", "2a", 0, 0, 0], ["Pd", "2b", 0.5, 0, 0], ["Pd", "4e", 0.3338, 0.5219, 0.1654], ["P", "4e", 0.0654, 0.1189, 0.575], ["P", "4e", 0.2719, 0.6097, 0.586], ["P", "4e", 0.447, 0.1596, 0.178]], "relaxed_in": "r²SCAN", "starting_structure": "a guess, made by putting other elements into a known structure and scaling its cell"}, "values": {"refractive_index_at_long_wavelengths": 4.12, "electronic_permittivity": 17.0, "refractive_index_at_589_nm": 3.68, "refractive_index_at_589_nm_by_polarisation": {"at 32° from c": 3.13, "at 47° from a": 3.8, "along b": 4.13}, "birefringence_at_long_wavelengths": 0.74, "birefringence_at_589_nm": 1.004, "abbe_number": null, "onset_of_direct_absorption_at_1_per_μm_eV": 0.73, "onset_above_band_gap_eV": 0.16, "onset_of_direct_absorption_at_10_per_μm_eV": 1.02, "direct_absorption_at_589_nm_per_μm": 44, "efficiency_of_an_ideal_solar_cell_0.5_μm_thick_by_direct_absorption_percent": 16.3}, "ground_state": {"method": "r²SCAN", "program": "dft", "energy_above_hull_meV_per_atom": 22, "magnetic_order": "none"}, "notes_on_the_results": {"notes": ["Every transition is moved up by 0.26 eV, which makes the least direct gap 0.73 eV, as in HSE06. The band gap in HSE06 is 0.57 eV, and without phonons nothing is absorbed between the two.", "The transition across r²SCAN's least direct gap, at a point near k = (0.13, 0.49, 0.09), is weak: its Kane energy 2|p|²/m is 0.41 eV, as a mean over polarisations. Several states lie at each end, and the Kane energy is summed over those at one end. The first transition at that point whose mean Kane energy is 1 eV or more lies 1.02 eV higher.", "The polarisations' onsets lie close together: their spread, from where one reaches 1 per μm to where all do, is 0.06 eV.", "Up to 8 eV, the mean ε₂, smoothed by 0.1 eV, has a peak of 17 at 1.8 eV.", "Light of 589 nm lies above the direct gap, so the index there is the real part of a complex one, which we haven't tested and which can change fast with the wavelength. The mean index doesn't rise from 656 nm to 486, where it is 3.96 and 3.20, so it has no Abbe number.", "Sunlight (AM1.5G) offers 63.8 mA/cm² above the band gap of 0.57 eV, of which a film 500 nm thick on a mirror, with no reflection at its front, absorbs 58.8 by direct transitions. With only the radiative loss of a perfect absorber with that gap, a film's efficiency would be 16.3%.", "The remaining notes are on the crystal's structure and ground state.", "In r²SCAN, a gap as narrow as this crystal's is often half the real one, or less."]}, "run_times": {"this_property": ["HSE06 single point with band energies, 3 runs (24 atoms, 36 k-points): from 67 s (bands at 14 k-points) to 1.7 min (bands at 15 k-points) on 32 vCPUs (Intel Xeon), summing to 4.2 min.", "r²SCAN single point with independent-particle optics (24 atoms, 72 k-points, 36-point k-mesh for the optics, 280 bands, k·p interpolation between the k-points): 86 s on 16 vCPUs (Intel Xeon).", "r²SCAN single point with independent-particle optics (24 atoms, 72 k-points, 1 k-point for the optics, 90 empty bands): 40 s on 16 vCPUs (Intel Xeon).", "Together these used 2.8 vCPU-hours."]}}